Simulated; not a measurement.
{"formula": "SiO2", "space_group": "P4_12_12", "property": "lattice thermal conductivity", "of": {"temperature_K": 300}, "method": {"name": "the phonons' Boltzmann equation with three-phonon, four-phonon and isotope scattering, and wave-like tunnelling between branches, on forces from r²SCAN", "program": "The DFT code, and phono3py 4.13, with our own scripts for the force constants, the four-phonon rates and the isotopes' scattering", "known_error": "In our test of r²SCAN near 300 K on 44 crystals that are bonded in three dimensions, it lay typically 13% above single crystals' measured values and 50% above polycrystals', and one in ten was off by a factor of 2. Our first tests had four-phonon rates from the quartic constants alone. With this record's method, on r²SCAN's or r²SCAN+rVV10's forces from the DFT code, 68 crystals' conductivities near 300 K lay a median of 12% above their measured values, and missed them by a factor of 1.3 on average. Most of those have no molecular ion."}, "notes": ["The conductivity is a mean over directions, for the perfect lattice as it is at 0 K, whether or not that survives to this temperature.", "The force constants were fitted to the forces in 118 randomly displaced supercells, with Born charges found by perturbation theory with r²SCAN.", "The strongest bonds set the cubic forces' share, which says little of a loosely held atom.", "The carriers' medians are weighted by the heat that each mode carries, and that of the free path needn't be the product of the other two. These medians follow whichever modes still carry the heat, so more scattering can raise them.", "Branches are counted from the lowest at each wavevector.", "The phonons' mesh has 847 wavevectors, and a listed mode's share of the heat is that of all its equivalent wavevectors together. The modes nearest Γ also stand for the longer waves that the mesh misses, so their shares, and those of the lowest frequencies, depend on the mesh.", "Tunnelling between branches is in the conductivity, and is left out of the shares of the heat and of the medians. Tunnelling isn't calculated again for any figure in grains, with one isotope or without four-phonon scattering.", "The grains' walls are taken to scatter every phonon.", "Wavevectors q are in the reciprocal axes of the conventional cell.", "The remaining notes are on the crystal's structure and ground state.", "A real form can lie above another if it is made at high pressure or temperature. DFT can also misrank two forms, as r²SCAN puts rutile above anatase, and hcp Co above bcc.", "The gap in r²SCAN is typically 20 to 30% too narrow, by our tests."], "caution": "The crystal's structure or ground state is in some doubt; see the notes after the results.", "values": {"conductivity_W_per_m_K": 8.0, "conductivity_by_axis_W_per_m_K": {"a": 7.9, "b": 7.9, "c": 8.2}, "isotopically_pure_conductivity_W_per_m_K": 8.0, "conductivity_in_100_nm_grains_W_per_m_K": 6.9, "lattice_thermal_diffusivity_mm2_per_s": 4.7, "isochoric_heat_capacity_MJ_per_m3_K": 1.71, "heat_carriers": {"median_free_path_nm": null, "median_speed_km_per_s": 4.4, "median_lifetime_ps": null, "percent_of_heat_capacity_that_carries_half_the_heat": null}, "frequency_below_which_heat_is_carried_cm-1": {"50%": 90, "90%": 388}, "percent_of_heat_by_frequency_cm-1": {"0 to 100": 53, "100 to 200": 21, "200 to 300": 11, "300 to 400": 5, "400 to 500": 3, "500 to 600": 3, "over 600": 4}, "percent_of_heat_by_branch": {"1": 17, "2": 18, "3": 21, "4": 9, "5": 5, "6": 4, "7 to 36": 26}, "modes_that_carry_the_most_heat": [{"branch": 1, "at": "q = (1/11, 0, 0)", "equivalent_wavevectors": 4, "frequency_cm-1": 21, "speed_km_per_s": 3.4, "lifetime_ps": null, "percent_of_heat": null}, {"branch": 3, "at": "q = (1/11, 0, 0)", "equivalent_wavevectors": 4, "frequency_cm-1": 35, "speed_km_per_s": 5.6, "lifetime_ps": null, "percent_of_heat": null}, {"branch": 3, "at": "q = (1/11, 0, 1/7)", "equivalent_wavevectors": 8, "frequency_cm-1": 59, "speed_km_per_s": 6.4, "lifetime_ps": null, "percent_of_heat": null}, {"branch": 3, "at": "q = (1/11, 1/11, 0)", "equivalent_wavevectors": 4, "frequency_cm-1": 42, "speed_km_per_s": 4.8, "lifetime_ps": null, "percent_of_heat": null}, {"branch": 3, "at": "q = (1/11, 1/11, 1/7)", "equivalent_wavevectors": 8, "frequency_cm-1": 48, "speed_km_per_s": 5.1, "lifetime_ps": null, "percent_of_heat": null}, {"branch": 2, "at": "q = (2/11, 1/11, 2/7)", "equivalent_wavevectors": 16, "frequency_cm-1": 64, "speed_km_per_s": 5.9, "lifetime_ps": null, "percent_of_heat": null}, {"branch": 3, "at": "q = (0, 0, 1/7)", "equivalent_wavevectors": 2, "frequency_cm-1": 40, "speed_km_per_s": 5.8, "lifetime_ps": null, "percent_of_heat": null}, {"branch": 2, "at": "q = (0, 0, 1/7)", "equivalent_wavevectors": 2, "frequency_cm-1": 36, "speed_km_per_s": 4.8, "lifetime_ps": null, "percent_of_heat": null}], "heat_capacity_weighted_anharmonic_linewidth_percent_of_frequency": 2.7, "cubic_forces_at_classical_thermal_displacements_percent_of_harmonic": 12, "four_phonon_percent_of_heat_carrying_phonons_scattering": 8, "tunnelling_percent_of_conductivity": 8}, "measured": ["Measured: thermal conductivity 6 W/(m K) (α-cristobalite, 298 K, approximate value).", "Measured: thermal conductivity 6.15 W/(m K) (powder, 295 K).", "Measured: thermal conductivity 6.15 W/(m K) (low cristobalite, 298 K)."], "structure": {"cell": {"a": 4.984, "c": 6.926}, "sites": [["Si", "4a", 0.1982, 0.1982, 0], ["O", "8b", 0.1081, 0.7616, 0.4309]], "relaxed_in": "r²SCAN", "starting_structure": "a measured one from the Crystallography Open Database"}, "ground_state": {"method": "r²SCAN", "program": "dft", "energy_above_hull_meV_per_atom": 7, "magnetic_order": "none"}, "notes_on_the_results": {"notes": ["The isotopes' scattering is by Tamura's formula, with each atom's density of modes from our own sum over 27,777 wavevectors, in place of phono3py's widths.", "The four-phonon rates are our own sum of the golden rule. Beside the quartic constants, their amplitude has the cubic ones in second order, which cancel much of the quartic term where stiff bonds swing.", "Resonances, which the three-phonon rates already count, are subtracted from the four-phonon ones, and a rate that then falls below zero is set to zero.", "In a piezoelectric crystal single modes' lifetimes are sensitive to the dynamical quadrupoles, which are left out. So the listed modes have no lifetimes or shares of the heat, and only the speed is given for the carriers.", "The conductivity would be 9% higher without four-phonon scattering, and 4% lower in the relaxation-time approximation.", "Our own correction for the longest sound waves, which phono3py's mesh samples poorly, gives 5% of the conductivity.", "A separate calculation of its harmonic spectrum, by frozen waves, found no imaginary mode at its own wavevectors.", "The remaining notes are on the crystal's structure and ground state.", "The crystal lies 7 meV per atom above another structure of this formula, a measured one (COD 9005017) in space group P3_221."]}, "run_times": {"this_property": ["Drawing of randomly displaced supercells: 1 s on 4 vCPUs (AMD EPYC).", "r²SCAN single point, 78 runs: from 6 s (36 atoms, 6 k-points) to 17 s (48 atoms, 2×2×2 k-mesh) on 4 vCPUs (AMD EPYC), summing to 14 min.", "r²SCAN single point, 44 runs (60 atoms): from 4 s to 12 s (both of those: 6 k-points) on 16 vCPUs (AMD EPYC), summing to 5.1 min.", "r²SCAN DFPT permittivity and Born charges with their ground state (12 atoms, 64 k-points, 64-point k-mesh for the density and further k-points of its own for the field's response): 3 s on 16 vCPUs (AMD EPYC).", "phono3py and our own script, phonon Boltzmann transport with three-phonon scattering and randomly sampled four-phonon processes, after a fit of force constants to given forces (12 atoms, 847 three-phonon q-points): 12 min on 16 vCPUs (AMD EPYC).", "Together these used 5.7 vCPU-hours."]}}